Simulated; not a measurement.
{"formula": "CeTiF6", "space_group": "Immm", "property": "refractive index and optical absorption", "method": {"name": "r²SCAN+U by independent particles, moved to HSE06's gap, without excitons, local fields, phonons or spin–orbit coupling", "program": "dft", "known_error": "We have no test on magnets, and in our tests on 54 other crystals with direct gaps over 1.2 eV, it missed the refractive index measured below the gap by 3% on average."}, "notes": ["In a magnet one shift for all transitions is crude, and those within an ion's own shell, which colour many such crystals, are missing. r²SCAN+U misplaces the f levels of Ce, so the transitions from or to them are unreliable.", "Spin–orbit coupling, which is left out, splits a partly filled f shell, and may change the gap and this spectrum markedly.", "The onsets share the error of HSE06's gap. In our tests on 44 magnetic insulators of 3d metals, HSE06 missed the measured gap, mostly an edge of absorption, by 0.7 eV on average, and was usually too wide.", "Coordinates of k are in the reciprocal axes of the conventional cell.", "The remaining notes are on the crystal's structure and ground state.", "An order of f orbitals can distort a crystal far more here than it really does.", "In our tests on five chlorides and bromides, the gap in r²SCAN with a U was up to 1.5 eV too narrow. We have tested no fluoride, whose gap may be several eV too narrow.", "r²SCAN+U can choose the wrong magnetic order, or give one to a crystal that really has none."], "caution": "The crystal's structure or ground state is in some doubt; see the notes after the results.", "values": {"refractive_index_at_long_wavelengths": 1.43, "electronic_permittivity": 2.05, "refractive_index_at_589_nm": 1.44, "refractive_index_at_589_nm_by_polarisation": {"along a": 1.44, "along b": 1.44, "along c": 1.45}, "birefringence_at_long_wavelengths": 0.006, "birefringence_at_589_nm": 0.009, "abbe_number": 40, "onset_of_direct_absorption_at_1_per_μm_eV": 3.26, "onset_above_band_gap_eV": 0.17, "onset_of_direct_absorption_at_10_per_μm_eV": 5.79, "direct_absorption_at_589_nm_per_μm": 0, "efficiency_of_an_ideal_solar_cell_0.5_μm_thick_by_direct_absorption_percent": 1.6}, "structure": {"cell": {"a": 5.983, "b": 6.129, "c": 8.584}, "sites": [["Ce", "2a", 0, 0, 0], ["Ti", "2c", 0.5, 0.5, 0], ["F", "4i", 0, 0, 0.2669], ["F", "8n", 0.2732, 0.2677, 0]], "relaxed_in": "r²SCAN+U (U = 1 eV on Ce and 1.4 eV on Ti)", "starting_structure": "a calculated one, made by putting other elements into a structure from the Materials Project or the Crystallography Open Database and relaxing it with the learned potential PET-OMat"}, "ground_state": {"method": "r²SCAN+U", "program": "dft", "energy_above_hull_meV_per_atom": 80, "magnetic_order": "ferromagnetic", "kind_of_order_is_decided_in_this_method": false}, "notes_on_the_results": {"notes": ["Every transition is moved up by 1.26 eV, which makes the least direct gap 3.12 eV, as in HSE06. The band gap in HSE06 is 3.09 eV, and without phonons nothing is absorbed between the two.", "The transition across r²SCAN+U's least direct gap, at the zone-boundary point k = (0, 0, 1), is forbidden or nearly so: its Kane energy 2|p|²/m is under 0.01 eV. No transition at that point up to 3.0 eV higher has a mean Kane energy of 1 eV.", "The polarisations' onsets lie close together: their spread, from where one reaches 1 per μm to where all do, is 0.05 eV.", "Up to 10 eV, the mean ε₂, smoothed by 0.1 eV, has 5 peaks, of which the lowest in energy and the most prominent are 0.14 at 3.5 eV, 0.73 at 6.0 eV, 1.3 at 8.5 eV and 1.6 at 9.1 eV.", "Sunlight (AM1.5G) offers 1.4 mA/cm² above the band gap of 3.09 eV, of which a film 500 nm thick on a mirror, with no reflection at its front, absorbs 0.6. With only the radiative loss of a perfect absorber with that gap, a film's efficiency would be 1.6%.", "The remaining notes are on the crystal's structure and ground state.", "The crystal's relaxation began in space group Fm-3m with 8 atoms in the primitive cell, and didn't keep that symmetry.", "The magnetic order is undecided, since the lowest states are too close to rank with confidence.", "The gap depends on the order: in r²SCAN+U and on the same k-points, another state, with opposed spins and no net moment, has a gap that is 0.09 eV wider."]}, "run_times": {"this_property": ["HSE06 single point with band energies, with its SCF unconverged (8 atoms, 48 k-points, bands at 3 k-points, spin-polarised): 13 s on 16 vCPUs (AMD EPYC).", "HSE06 single point with band energies (8 atoms, 48 k-points, bands at 3 k-points, spin-polarised): 1.9 min on 16 vCPUs (Intel Xeon).", "r²SCAN+U single point with independent-particle optics, 2 runs (8 atoms, 384 k-points, spin-polarised): 1.8 min (1 k-point for the optics, 31 empty bands) and 11 min (48 empty bands, k·p interpolation between the k-points) on 4 vCPUs (Intel Xeon).", "Together these used 87 vCPU-minutes."]}}